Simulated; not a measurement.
{"formula": "KNaUF6", "space_group": "P-3", "property": "band gap", "method": {"name": "HSE06, without phonons or spin–orbit coupling", "program": "dft", "known_error": "We have no test on such magnets, and in our tests on four magnetic dioxides of actinides HSE06 missed the measured gap by 0.3 eV on average."}, "notes": ["Spin–orbit coupling, which is left out, splits a partly filled f shell, and may change this gap markedly.", "The remaining notes are on the crystal's structure and ground state.", "The ground state's moments on uranium are the spins alone, without the orbital moments that spin–orbit coupling brings. The real moments on uranium, and their order, may be quite different, or they may vanish.", "r²SCAN+U can choose the wrong magnetic order, or give one to a crystal that really has none."], "caution": "The crystal's structure or ground state is in some doubt; see the notes after the results.", "values": {"band_gap_eV": 3.7, "gap_type": "direct", "valence_top_at": "M", "conduction_bottom_at": "M", "least_direct_gap_eV": 3.7, "band_gap_with_spin_orbit_eV": null, "sizes_of_the_largest_moments_within_atomic_spheres_μB": {"U": 1.69}}, "structure": {"cell": {"a": 6.225, "c": 7.77}, "sites": [["K", "2d", "1/3", "2/3", 0.1103], ["Na", "2c", 0, 0, 0.2736], ["U", "2d", "1/3", "2/3", 0.621], ["F", "6g", 0.0799, 0.39, 0.4027], ["F", "6g", 0.1097, 0.3849, 0.8212]], "relaxed_in": "r²SCAN+U (U = 1 eV on uranium)", "starting_structure": "a guess, made by putting other elements into another crystal's structure, and relaxing or resizing it with learned potentials"}, "ground_state": {"method": "r²SCAN+U", "program": "dft", "energy_above_hull_meV_per_atom": 0, "band_gap_eV": 2.06, "band_gap_with_spin_orbit_eV": 1.76, "magnetic_order": "antiferromagnetic", "kind_of_order_is_decided_in_this_method": false}, "notes_on_the_results": {"notes": ["The conduction bands are as low at L, to within 0.01 eV.", "HSE06 with spin–orbit coupling isn't set up here for magnets. The change that the coupling makes in r²SCAN+U would leave a gap of 3.40 eV, but what it does to this partly filled shell there needn't hold in HSE06.", "The remaining notes are on the crystal's structure and ground state.", "The magnetic order is undecided, since the lowest states are too close to rank with confidence.", "The gap depends on the order: in r²SCAN+U and on the same k-points, another state, with a net moment of 2.0 μB per formula unit, has a gap that is 0.14 eV narrower."]}, "run_times": {"this_property": ["HSE06 single point with band energies, 2 runs (18 atoms, 36 k-points, bands at 3 k-points, spin-polarised): 4.0 to 4.5 min each on 16 vCPUs (Intel Xeon).", "PBEsol+U single point, 2 runs (18 atoms, 12 k-points, spin-polarised): 12 to 15 s each on 4 vCPUs (Intel Xeon).", "PBEsol+U search for the lowest filling of the orbitals (18 atoms, 12 k-points, spin-polarised, light settings): 60 s on 4 vCPUs (Intel Xeon).", "Together these used 2.4 vCPU-hours."]}}